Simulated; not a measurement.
{"material": "amorphous Zn₆₅Ga₂₃Al₁₂ oxide", "family": "amorphous oxide semiconductors", "design": {"base": "Zn", "second": "Al", "second_percent": 12, "third": "Ga", "third_percent": 23, "fourth": null, "fourth_percent": 0}, "nominal_atomic_percent": {"Al": 5.52, "Ga": 10.57, "O": 54.02, "Zn": 29.89}, "method": "The learned potential PET-MAD-S 1.6 cooled 6 melts of about 100 atoms (starting temperature 2800 to 3300 K) at 61 to 210 K/ps, with its pressure corrected to DFT's, to 45% of their starting temperature, and then to 300 K in a few ps. r²SCAN+rVV10 then relaxed each glass's atoms and volume at 0 K. Springs kept the hot anions from pairing. So fast a quench leaves more disorder than a real glass has, and the composition may really crystallise or unmix. VASP then calculated the cells in r²SCAN+rVV10 at one k-point, without spin. A cell counts as relaxed if no force is over 0.15 eV/Å. A learned potential proposes how the ions follow a strain or a field, and directions in which it slides are pinned. That can leave one cell's modulus a fifth too high. The moduli are Voigt's averages, an upper bound. Neighbours are counted within 1.32 times the cation's usual distance to its three nearest anions, and their means are over the cations. The mean bond length averages each kind of bond's median. The formation energy is from the elements' crystals and molecules, whose runs had their own cutoff and k-meshes, with no correction. The electrons' responses are plain r²SCAN's. ε∞ is from our DFT code, by perturbation theory on a 3×3×3 mesh, with the cells as VASP had relaxed them. The ions' part of κ is VASP's, with Born charges from a finite field at one k-point. The spectrum is VASP's, of independent electrons on a 3×3×3 mesh, with the empty bands raised by HSE06's shift. Tauc's line is fitted where α is 30,000 to 200,000 per cm, and no gap is given where it ends well below the cells' lowest transitions. The index is at 633 nm, from our DFT code's ε∞, with that spectrum's dispersion.", "check_against_measurements": {"summary": "Against measurements on dense films and bulk glasses of oxides and oxynitrides, this method's mean error, and its root-mean-square error in a change, were: density 1% low and 5% (45 cases); Young's modulus 18% low and 21% (29 cases); index 1% high and 3% (34 cases); dielectric constant κ 3% low and 37% (76 cases); Tauc gap 13% low and 23% (31 cases, and 1 with no value). Over amorphous materials of all sorts, they were 1% high and 2% for 50 bond lengths, and 1% high and 13% for 53 coordination numbers. No formation energy or thermal conductivity was compared. Those cases had ε∞ from VASP's finite field at one k-point, so the index and κ with our DFT code's ε∞ haven't been compared with measurements.", "properties": {"density": {"bar": "met", "least_change_taken_as_resolved": "12%"}, "Young's modulus": {"bar": "missed, with an error in a change of 21% (23% among films), against a bar of 11% and 64% for predicting no change", "least_change_taken_as_resolved": "26%"}, "refractive index": {"bar": "missed, with an error in a change of 4.1% among films, against a bar of 3.5% and 19% for predicting no change", "least_change_taken_as_resolved": "7%"}, "dielectric constant κ": {"bar": "missed, with an error in a change of 37% (45% among films), against a bar of 15% and 90% for predicting no change", "least_change_taken_as_resolved": "57%"}, "mean bond length": {"bar": "missed, with an error in a change of 2.7% among films, against a bar of 2% and 22% for predicting no change", "least_change_taken_as_resolved": "4%"}, "mean coordination number": {"bar": "missed, with an error in a change of 13% (15% among films), against a bar of 10% and 69% for predicting no change", "least_change_taken_as_resolved": "17%"}}}, "density_g_per_cm3": {"mean": 5.117, "standard_error": 0.046, "cells": 6}, "youngs_modulus_gpa": {"mean": 93.719, "standard_error": 2.688, "cells": 6}, "refractive_index": {"mean": 1.961, "standard_error": 0.007, "cells": 4}, "static_dielectric_constant": {"mean": 10.973, "standard_error": 0.307, "cells": 4}, "mean_coordination": {"mean": 4.225, "standard_error": 0.027, "cells": 6}, "mean_bond_length_angstrom": {"mean": 1.935, "standard_error": 0.002, "cells": 6}, "formation_energy_ev_per_atom": {"mean": -1.891, "standard_error": 0.008, "cells": 6}, "reuss_lower_bound_on_youngs_modulus_gpa": 72.692, "neighbours": {"Al": {"O": {"number": 4.152, "median_distance_angstrom": 1.774}}, "Ga": {"O": {"number": 4.286, "median_distance_angstrom": 1.868}}, "O": {"Al": {"number": 0.424, "median_distance_angstrom": 1.774}, "Ga": {"number": 0.836, "median_distance_angstrom": 1.868}, "Zn": {"number": 2.337, "median_distance_angstrom": 1.989}}, "Zn": {"O": {"number": 4.218, "median_distance_angstrom": 1.989}}}, "notes_on_the_results": {"remarks": ["2 of the 6 melts showed Bragg peaks at first, and ended amorphous only when cooled again, faster.", "HSE06's highest filled and lowest empty levels at Γ, which may be a defect's, lie 2.66, 3.07, 2.98, 2.84 eV apart in the cells. It puts the six levels on each side of the gap 1.29 eV further apart, on average, than r²SCAN does.", "No Tauc gap is given, since the fitted line ends below the cells' lowest transitions.", "The cells' own indices are 1.961, 1.945, 1.979, 1.958, and those cells' mean density is 5.050 g/cm³."]}, "run_times": ["r²SCAN response to a field in our DFT code, 4 runs (98 to 100 atoms): 27 to 31 s each on one H100."]}